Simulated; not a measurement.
{"series": "Ions by the loss of Cl from TiClₙ(OH), in the gas", "what_changes": "the number of Cl ligands, n", "about": "These values are gathered from the members' own records, and the series may have further members that aren't given here. A pair of members is compared in the methods that have both. The methods disagree on it if two put it in opposite orders, each by more than any stated margin, and it's otherwise too close to tell if one is within that margin. Signs are counted likewise. A percentage is null where the mean size is within the margin. Agreement between methods doesn't show that they're right.", "quantities": [{"quantity": "the threshold at 0 K of dissociative attachment, with the electron on what is lost, in eV", "methods_and_checks": ["A threshold is the least energy that an electron has to bring for the parts at rest, with no barrier or resonance calculated, and a negative one means that the step gives out energy. Single points in PySCF, in a triple-zeta basis with diffuse functions (quadruple zeta for CCSD(T)), on ωB97X-D3(BJ) structures, with a shared spin–orbit shift and, unless the value is vertical, zero-point energy. A member may never have been made. Each ion has the lowest form that any start reached. Other isomers weren't searched for, and may lie lower. Thresholds of attachment aren't checked against measurements."], "members": [{"member": "e⁻ + TiCl(OH) → Ti(OH) + Cl⁻", "note": "The doublet of Ti(OH) lies too close to its quartet to be sure of its spin.", "ωB97M-V": 1.61, "PBE0-D3(BJ)": 1.59, "r²SCAN-D4": 1.62, "B2GP-PLYP-D3(BJ)": 1.76, "CCSD(T)": 1.83}, {"member": "e⁻ + TiCl2(OH) → TiCl(OH) + Cl⁻", "ωB97M-V": 1.06, "PBE0-D3(BJ)": 1.15, "r²SCAN-D4": 1.28, "B2GP-PLYP-D3(BJ)": 1.16, "CCSD(T)": 1.25}, {"member": "e⁻ + TiCl3(OH) → TiCl2(OH) + Cl⁻", "ωB97M-V": 0.12, "PBE0-D3(BJ)": 0.35, "r²SCAN-D4": 0.66, "B2GP-PLYP-D3(BJ)": 0.51, "CCSD(T)": 0.47}], "agreement": {"margin": 0.05, "all methods": {"on_each_member's_sign": {"agree": 3, "disagree": 0}, "on_each_pair's_order": {"agree": 3, "disagree": 0}}, "PBE0-D3(BJ) against ωB97M-V": {"on_each_member's_sign": {"agree": 3, "disagree": 0}, "on_each_pair's_order": {"agree": 3, "disagree": 0}, "mean_difference": 0.1, "mean_absolute_difference_as_percent_of_the_mean_size": 12.2, "mean_absolute_difference_in_changes_between_members_as_percent_of_their_mean_size": 16.8}, "r²SCAN-D4 against ωB97M-V": {"on_each_member's_sign": {"agree": 3, "disagree": 0}, "on_each_pair's_order": {"agree": 3, "disagree": 0}, "mean_difference": 0.257, "mean_absolute_difference_as_percent_of_the_mean_size": 27.6, "mean_absolute_difference_in_changes_between_members_as_percent_of_their_mean_size": 35.6}, "B2GP-PLYP-D3(BJ) against ωB97M-V": {"on_each_member's_sign": {"agree": 3, "disagree": 0}, "on_each_pair's_order": {"agree": 3, "disagree": 0}, "mean_difference": 0.213, "mean_absolute_difference_as_percent_of_the_mean_size": 22.9, "mean_absolute_difference_in_changes_between_members_as_percent_of_their_mean_size": 19.5}, "CCSD(T) against ωB97M-V": {"on_each_member's_sign": {"agree": 3, "disagree": 0}, "on_each_pair's_order": {"agree": 3, "disagree": 0}, "mean_difference": 0.253, "mean_absolute_difference_as_percent_of_the_mean_size": 27.2, "mean_absolute_difference_in_changes_between_members_as_percent_of_their_mean_size": 10.7}}}, {"quantity": "the threshold at 0 K of dissociative ionisation, in eV", "methods_and_checks": ["A threshold is the least energy that an electron has to bring for the parts at rest, with no barrier or resonance calculated, and a negative one means that the step gives out energy. Single points in PySCF, in a triple-zeta basis with diffuse functions (quadruple zeta for CCSD(T)), on ωB97X-D3(BJ) structures, with a shared spin–orbit shift and, unless the value is vertical, zero-point energy. A member may never have been made. Each ion has the lowest form that any start reached. Other isomers weren't searched for, and may lie lower. The check that follows covers only the members that are marked as within it. On 16 measured thresholds of dissociative ionisation (of halomethanes, three hydrides and three carbonyls), ωB97M-V is off by a mean of 0.25 eV (2.1%), which passes the limit of 3% that was set beforehand, as do its trends."], "members": [{"member": "e⁻ + TiCl(OH) → Ti(OH)⁺ + Cl + 2 e⁻", "note": "In PBE0-D3(BJ) and r²SCAN-D4, Ti(OH)⁺ slid away from the electronic state that it started in.", "ωB97M-V": 11.54, "PBE0-D3(BJ)": 11.55, "r²SCAN-D4": 11.62, "B2GP-PLYP-D3(BJ)": 11.69, "CCSD(T)": 11.83}, {"member": "e⁻ + TiCl2(OH) → TiCl(OH)⁺ + Cl + 2 e⁻", "ωB97M-V": 12.06, "PBE0-D3(BJ)": 12.07, "r²SCAN-D4": 12.2, "B2GP-PLYP-D3(BJ)": 12.11, "CCSD(T)": 12.24}, {"member": "e⁻ + TiCl3(OH) → TiCl2(OH)⁺ + Cl + 2 e⁻", "ωB97M-V": 12.39, "PBE0-D3(BJ)": 12.37, "r²SCAN-D4": 12.44, "B2GP-PLYP-D3(BJ)": 12.38, "CCSD(T)": 12.43}], "agreement": {"margin": 0.05, "all methods": {"on_each_member's_sign": {"agree": 3, "disagree": 0}, "on_each_pair's_order": {"agree": 3, "disagree": 0}}, "PBE0-D3(BJ) against ωB97M-V": {"on_each_member's_sign": {"agree": 3, "disagree": 0}, "on_each_pair's_order": {"agree": 3, "disagree": 0}, "mean_difference": 0.0, "mean_absolute_difference_as_percent_of_the_mean_size": 0.1, "mean_absolute_difference_in_changes_between_members_as_percent_of_their_mean_size": 3.5}, "r²SCAN-D4 against ωB97M-V": {"on_each_member's_sign": {"agree": 3, "disagree": 0}, "on_each_pair's_order": {"agree": 3, "disagree": 0}, "mean_difference": 0.09, "mean_absolute_difference_as_percent_of_the_mean_size": 0.8, "mean_absolute_difference_in_changes_between_members_as_percent_of_their_mean_size": 10.6}, "B2GP-PLYP-D3(BJ) against ωB97M-V": {"on_each_member's_sign": {"agree": 3, "disagree": 0}, "on_each_pair's_order": {"agree": 3, "disagree": 0}, "mean_difference": 0.0633, "mean_absolute_difference_as_percent_of_the_mean_size": 0.6, "mean_absolute_difference_in_changes_between_members_as_percent_of_their_mean_size": 18.8}, "CCSD(T) against ωB97M-V": {"on_each_member's_sign": {"agree": 3, "disagree": 0}, "on_each_pair's_order": {"agree": 3, "disagree": 0}, "mean_difference": 0.17, "mean_absolute_difference_as_percent_of_the_mean_size": 1.4, "mean_absolute_difference_in_changes_between_members_as_percent_of_their_mean_size": 29.4}}}, {"quantity": "the threshold at 0 K of dissociative attachment, with the electron on what remains, in eV", "methods_and_checks": ["A threshold is the least energy that an electron has to bring for the parts at rest, with no barrier or resonance calculated, and a negative one means that the step gives out energy. Single points in PySCF, in a triple-zeta basis with diffuse functions (quadruple zeta for CCSD(T)), on ωB97X-D3(BJ) structures, with a shared spin–orbit shift and, unless the value is vertical, zero-point energy. A member may never have been made. Each ion has the lowest form that any start reached. Other isomers weren't searched for, and may lie lower. Thresholds of attachment aren't checked against measurements."], "members": [{"member": "e⁻ + TiCl(OH) → Ti(OH)⁻ + Cl", "ωB97M-V": 4.4, "PBE0-D3(BJ)": 4.47, "r²SCAN-D4": 4.6, "B2GP-PLYP-D3(BJ)": 4.52, "CCSD(T)": 4.44}, {"member": "e⁻ + TiCl2(OH) → TiCl(OH)⁻ + Cl", "note": "In the reference determinant of B2GP-PLYP-D3(BJ), TiCl(OH)⁻ is a mixture of spins (⟨S²⟩ is 1.08, against 0.75 for a pure doublet), which makes B2GP-PLYP-D3(BJ) less sure.", "ωB97M-V": 3.73, "PBE0-D3(BJ)": 3.99, "r²SCAN-D4": 4.16, "B2GP-PLYP-D3(BJ)": 3.96, "CCSD(T)": 3.87}, {"member": "e⁻ + TiCl3(OH) → TiCl2(OH)⁻ + Cl", "note": "ωB97M-V is 0.45 eV from CCSD(T) for this value, so the main value is unsure. CCSD(T) is unsure, since its triples move it by 0.86 eV for this value. Its own record has more doubts.", "ωB97M-V": 2.26, "PBE0-D3(BJ)": 2.52, "r²SCAN-D4": 3.03, "B2GP-PLYP-D3(BJ)": 2.7, "CCSD(T)": 2.71}], "agreement": {"margin": 0.05, "all methods": {"on_each_member's_sign": {"agree": 3, "disagree": 0}, "on_each_pair's_order": {"agree": 3, "disagree": 0}}, "PBE0-D3(BJ) against ωB97M-V": {"on_each_member's_sign": {"agree": 3, "disagree": 0}, "on_each_pair's_order": {"agree": 3, "disagree": 0}, "mean_difference": 0.197, "mean_absolute_difference_as_percent_of_the_mean_size": 5.7, "mean_absolute_difference_in_changes_between_members_as_percent_of_their_mean_size": 8.9}, "r²SCAN-D4 against ωB97M-V": {"on_each_member's_sign": {"agree": 3, "disagree": 0}, "on_each_pair's_order": {"agree": 3, "disagree": 0}, "mean_difference": 0.467, "mean_absolute_difference_as_percent_of_the_mean_size": 13.5, "mean_absolute_difference_in_changes_between_members_as_percent_of_their_mean_size": 26.6}, "B2GP-PLYP-D3(BJ) against ωB97M-V": {"on_each_member's_sign": {"agree": 3, "disagree": 0}, "on_each_pair's_order": {"agree": 3, "disagree": 0}, "mean_difference": 0.263, "mean_absolute_difference_as_percent_of_the_mean_size": 7.6, "mean_absolute_difference_in_changes_between_members_as_percent_of_their_mean_size": 15.0}, "CCSD(T) against ωB97M-V": {"on_each_member's_sign": {"agree": 3, "disagree": 0}, "on_each_pair's_order": {"agree": 3, "disagree": 0}, "mean_difference": 0.21, "mean_absolute_difference_as_percent_of_the_mean_size": 6.1, "mean_absolute_difference_in_changes_between_members_as_percent_of_their_mean_size": 19.2}}}]}